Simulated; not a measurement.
{"formula": "Co2Pd9Pt", "space_group": "P4/mmm", "property": "plasma frequency and Fermi velocity", "method": {"name": "r²SCAN", "program": "The DFT code and BoltzTraP2 26.3.1", "known_error": "In our tests on 28 metals, its plasma frequencies missed the measured ones by 13% in the median and were mostly too high, most of all in the magnets Fe and FeSn, at 1.7 and 2.6 times the measured."}, "notes": ["BoltzTraP2 interpolated the bands from 1836 irreducible k-points. The sums over the Fermi surface are at 300 K, without spin–orbit coupling. The plasma frequency is Drude's, unscreened. All electrons are taken to have one mean free path λ, which isn't calculated. Correlations that make electrons heavier are left out.", "These are the figures of the magnetic order that is given, and can change much with that order.", "The remaining notes are on the crystal's structure and ground state.", "r²SCAN puts the magnetic metals Cr, Fe and Co too low in energy beside many of their compounds, so one that has been made can seem unstable, most of all where that element is among its competing phases.", "r²SCAN can give a metal moments that are too large, or that the real one lacks, and can choose the wrong order."], "values": {"plasma_frequency_eV": 5.02, "rms_fermi_velocity_1e5_m_per_s": 3.79, "resistivity_times_mean_free_path_1e-16_ohm_m2": 9.71, "lowest_plasma_frequency_eV": 4.53, "highest_plasma_frequency_eV": 5.25, "resistivity_times_mean_free_path_along_best_axis_1e-16_ohm_m2": 8.72, "resistivity_times_mean_free_path_along_worst_axis_1e-16_ohm_m2": 12.6, "spin_polarisation_of_current_percent": 32}, "structure": {"cell": {"a": 3.865, "c": 11.655}, "sites": [["Co", "2g", 0, 0, 0.3344], ["Pd", "1c", 0.5, 0.5, 0], ["Pd", "2e", 0, 0.5, 0.5], ["Pd", "2h", 0.5, 0.5, 0.3368], ["Pd", "4i", 0, 0.5, 0.1731], ["Pt", "1a", 0, 0, 0]], "relaxed_in": "r²SCAN", "starting_structure": "a calculated one from the Alexandria database"}, "ground_state": {"method": "r²SCAN", "program": "dft", "energy_above_hull_meV_per_atom": 31, "magnetic_order": "ferromagnetic"}, "notes_on_the_results": {"notes": ["The plasma frequency is 5.25 eV in the ab plane and 4.53 along c, with a root mean square of 5.02.", "The resistivity times λ is 8.72 × 10⁻¹⁶ Ω m² in the ab plane and 12.6 along c, with a harmonic mean of 9.71.", "The mean plasma frequency is 4.07 eV for the majority spin and 2.94 eV for the minority spin, which add in squares. In these sums the two spins have 0.20 and 0.77 states per eV and atom, with root-mean-square velocities of 6.72 and 2.49 × 10⁵ m/s. With one relaxation time, the current's spin polarisation is 32%, in favour of the majority spin."]}, "run_times": {"this_property": ["r²SCAN single point with band energies, 16 runs (12 atoms, 648 k-points, spin-polarised): from 16 s (bands at 56 k-points) to 1.7 min (bands at 320 k-points) on 16 vCPUs, summing to 10 min.", "BoltzTraP2, band interpolation and Boltzmann transport, 5 runs (12 atoms): from 18 s (27 bands, 56 irreducible k-points) to 46 s (30 bands, 1,836 irreducible k-points) on 4 vCPUs, summing to 2.2 min.", "Together these used 2.9 vCPU-hours."]}}